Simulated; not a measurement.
{"formula": "Pu2SnCl8", "space_group": "C2/m", "property": "orbital make-up of the electronic states", "method": {"name": "r²SCAN+rVV10, with Löwdin's projections of the states", "program": "our DFT code", "known_error": "In our tests on 61 crystals, our DFT code and VASP agreed within 0.05 eV on a centre and 1 point on a share nine times in ten, but another choice of orbitals often changes a share by 10 to 60% of itself, and typically moves a centre by 0.1 eV, or by 0.3 for an early metal's d and 0.7 for a metal's p."}, "notes": ["Our DFT code projects the states on free atoms' orbitals, made orthogonal by Löwdin's method, and our own script averages over energy, so counts and shares are approximate.", "A shell's centre is the mean energy of the middle 80% of its filled states, over all its element's atoms, and its marks are the means around their 10% and 90% points. Its count includes its share of the bonds, so a formally empty shell has one too.", "Energies are from the valence-band top, and states are counted down to −12 eV, or −17 for Pu 6d, Sn 5s, Sn 5p and Cl 3p. A shell may have gaps between its marks, so its centre is a mean and needn't be a level. Weight in a distant band can pull a mark far out, and the centre too.", "In reality the 5f states of Pu are much changed by spin–orbit coupling and by correlation, which are left out, so their figures are only a rough guide.", "The shares of the highest filled and the lowest empty state are means over any states that are degenerate with them. Those within 0.3 eV can differ, since a flatter band nearby can outweigh that state.", "The rest of the states lies in shells that aren't named, such as most elements' outer s, or in no orbital, as between the atoms. Most metals' empty p shells aren't projected on, so their neighbours' counts and shares take in part of that weight.", "The d shell of Pu is wide enough to take in part of the neighbours' states, so its weight in the filled states can be too high.", "These states are calculated without spin–orbit coupling, which would split Sn 5p.", "The remaining notes are on the crystal's structure and ground state.", "A partly filled 5f shell has several states in r²SCAN, and a calculation can end in one that is up to 0.1 eV per atom above the lowest, with another gap and another ranking of the magnetic orders.", "r²SCAN puts the filled 5f levels of plutonium too high and the empty ones too low, so the real gap may be much wider than r²SCAN's, as it was by 1.5 to 2 eV in our tests of three dioxides.", "r²SCAN+rVV10 can choose the wrong magnetic order, or give one to a crystal that really has none."], "caution": "The crystal's structure or ground state is in some doubt; see the notes after the results.", "values": {"filled_shells": {"Pu 6d": {"electrons_per_atom": 1.8, "centre_eV": null, "lower_mark_eV": null, "upper_mark_eV": -3.0}, "Pu 5f": {"electrons_per_atom": 5.2, "centre_eV": -0.77, "lower_mark_eV": -2.4, "upper_mark_eV": 0.0}, "Sn 5s": {"electrons_per_atom": 2.0, "centre_eV": -5.33, "lower_mark_eV": -7.8, "upper_mark_eV": -1.0}, "Sn 5p": {"electrons_per_atom": 1.3, "centre_eV": null, "lower_mark_eV": null, "upper_mark_eV": -3.2}, "Cl 3p": {"electrons_per_atom": 5.3, "centre_eV": -3.51, "lower_mark_eV": -4.9, "upper_mark_eV": -2.2}}, "shares_within_0.3_eV_of_the_valence_band_top_percent": {"Pu 5f": 93, "Cl 3p": 5, "Pu 6d": 1, "the rest": 1}, "shares_within_0.3_eV_of_the_conduction_band_bottom_percent": {"Pu 5f": 93, "Cl 3p": 5, "Pu 6d": 1, "the rest": 1}, "shares_of_the_highest_filled_state_percent": {"Pu 5f": 91, "Cl 3p": 7, "Pu 6d": 1, "Sn 5s": 1, "the rest": 1}, "shares_of_the_lowest_empty_state_percent": {"Pu 5f": 93, "Cl 3p": 4, "Pu 6d": 1, "the rest": 1}}, "structure": {"cell": {"a": 20.141, "b": 4.042, "c": 7.148, "beta": 88.33}, "sites": [["Pu", "4i", 0.3391, 0, 0.6652], ["Sn", "2a", 0, 0, 0], ["Cl", "4i", 0.1101, 0, 0.5557], ["Cl", "4i", 0.1421, 0, 0.0523], ["Cl", "4i", 0.2643, 0, 0.3157], ["Cl", "4i", 0.4786, 0, 0.737]], "relaxed_in": "r²SCAN+rVV10", "starting_structure": "a calculated one from the Alexandria database"}, "ground_state": {"method": "r²SCAN+rVV10", "program": "our DFT code", "energy_above_hull_meV_per_atom": 62, "magnetic_order": "antiferromagnetic"}, "notes_on_the_results": {"notes": ["Part of Pu 6d lies far down, among the s bands, which pull its lower mark down to −15.7 eV, and can pull its centre too, which comes out at −6.68 eV, so neither is given as a value.", "Part of Sn 5p lies far down, among the s bands, which pull its lower mark down to −15.8 eV, and can pull its centre too, which comes out at −5.87 eV, so neither is given as a value.", "The remaining notes are on the crystal's structure and ground state.", "The ground state's moments on plutonium are the spins alone, without the orbital moments that spin–orbit coupling brings. The real moments on plutonium, and their order, may be quite different, or they may vanish."]}, "run_times": {"this_property": ["Our DFT code, r²SCAN+rVV10 single point with density of states (22 atoms, 60 k-points, 384-point k-mesh for the density of states, spin-polarised): 6.7 min on 16 vCPUs (Intel Xeon)."]}}